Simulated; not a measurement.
{"formula": "Sc12HfAl3", "space_group": "P4/mmm", "property": "magnetic moments under pressure", "method": {"name": "r²SCAN, from cells of slightly less and more volume with the shape and atoms relaxed, at 0 K", "program": "dft", "known_error": "In our tests of r²SCAN on three strongly magnetic metals, the net moment's fall with pressure was within 12% of the measured one in two of them, but three times too small in YFe₂, and in 29 crystals whose d ln m/d ln V was 1 or more, another meta-GGA found no magnetic order in half, and typically differed by a factor of two in the rest."}, "notes": ["The values leave out spin–orbit coupling.", "The remaining notes are on the crystal's structure and ground state.", "r²SCAN can give a metal moments that are too large, or that the real one lacks, and can choose the wrong order."], "values": {"log_moment_slope_with_log_volume": 2.04, "hydrostatic_bulk_modulus_GPa": 64.7}, "structure": {"cell": {"a": 4.473, "c": 17.949}, "sites": [["Sc", "1a", 0, 0, 0], ["Sc", "1b", 0, 0, 0.5], ["Sc", "2g", 0, 0, 0.2571], ["Sc", "4i", 0, 0.5, 0.1293], ["Sc", "4i", 0, 0.5, 0.3758], ["Hf", "1c", 0.5, 0.5, 0], ["Al", "1d", 0.5, 0.5, 0.5], ["Al", "2h", 0.5, 0.5, 0.2547]], "relaxed_in": "r²SCAN", "starting_structure": "a calculated one from the Alexandria database"}, "ground_state": {"method": "r²SCAN", "program": "dft", "energy_above_hull_meV_per_atom": 59, "magnetic_order": "ferrimagnetic"}, "notes_on_the_results": {"notes": ["With 2% less and more volume (steps of 0.02 in ln V), and the shape and atoms relaxed, in the same magnetic order, the pressure changes by +1.33 and −1.26 GPa, which is a bulk modulus of 64.7 GPa. Each 1% of volume changes a by 0.34% and c by 0.31%.", "The integral of the spin density's size, which is 0.36 μB per atom, changes by −4.64% when squeezed and by +3.54% when stretched, so d ln m/d ln V is 2.04. The net moment changes by −0.114 and +0.079 μB per formula unit."]}, "run_times": {"this_property": ["r²SCAN relaxation in a fixed cell, 7 runs (16 atoms, 256 k-points, spin-polarised): from 31 s (1 step) to 92 s (3 steps) on 16 vCPUs, summing to 6.8 min."]}}